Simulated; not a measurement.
{"formula": "LiPuNS", "space_group": "R-3m", "property": "magnetic ground state among collinear orders", "method": {"name": "r²SCAN", "program": "dft", "known_error": "On compounds of Ce, Yb and the actinides in our tests, it told rightly whether a magnet has a net moment or is an antiferromagnet in 29 of 41, and gave moments to 30 of 43 that have no magnetic order."}, "notes": ["The moments are spins alone, and a site's is that within a sphere whose radius is about 0.4 of its atom's shortest bond.", "A partly filled 5f shell has several states in r²SCAN, and a calculation can end in one that is up to 0.1 eV per atom above the lowest, with another gap and another ranking of the magnetic orders.", "The moments on plutonium are the spins alone, without the orbital moment, which opposes the spin and is usually as large or larger. The real moments on plutonium, and their order, may be quite different, or they may vanish.", "r²SCAN puts the filled 5f levels of plutonium too high and the empty ones too low, so the real gap may be much wider than r²SCAN's. Spin–orbit coupling, which is left out, splits the 5f bands of plutonium, and may change the band gap markedly."], "caution": "Some of these results are doubtful; see the notes after them.", "values": {"magnetic_order": "ferromagnetic", "kind_of_order_is_decided_in_this_method": true, "net_moment_μB_per_formula_unit": 4.0, "magnetisation_T": 0.72, "site_moments_μB": {"Pu": [3.68, 3.65], "N": -0.25, "S": -0.03}, "list_of_orders": [{"order": "parallel spins", "energy_meV_per_magnetic_atom": 0}, {"order": "spins opposed in none of the Pu–Pu pairs at 3.57 Å, none at 3.59 Å and all at 7.17 Å", "energy_meV_per_magnetic_atom": 0.7}, {"order": "spins opposed in none of the Pu–Pu pairs at 3.57 Å, half at 3.59 Å and half at 7.17 Å", "energy_meV_per_magnetic_atom": 42}, {"order": "spins opposed in half of the Pu–Pu pairs at 3.57 Å, half at 3.59 Å and half at 7.17 Å", "energy_meV_per_magnetic_atom": 64}, {"order": "spins opposed in all of the Pu–Pu pairs at 3.57 Å, all at 3.59 Å and none at 7.17 Å", "energy_meV_per_magnetic_atom": 96}]}, "structure": {"cell": {"a": 3.877, "c": 29.866}, "sites": [["Li", "6c", 0, 0, 0.1952], ["Pu", "6c", 0, 0, 0.38], ["N", "6c", 0, 0, 0.305], ["S", "6c", 0, 0, 0.1115]], "relaxed_in": "r²SCAN", "starting_structure": "a calculated one from the Alexandria database"}, "ground_state": {"method": "r²SCAN", "program": "dft", "energy_above_hull_meV_per_atom": null}, "notes_on_the_results": {"notes": ["By their coarse meshes of k-points, the list's energies can be several meV off.", "This is the lowest state found from 14 collinear starts. The list's distances and energies, per Pu, are from rougher runs with fewer k-points, on the structure relaxed from parallel spins. With the full k-points, and relaxed only where that promised a gain, the best other state lies 1.2 meV per Pu higher. The list leaves out further states, from +80 up.", "An order of the f orbitals strains the crystal by up to 0.5% and shifts atoms by up to 0.04 Å, which is averaged out in the structure that is given. Before that averaging, half of Pu has 4 N at 2.25 to 2.35 Å and half has 4 N (1 at 2.22 and 3 at 2.30 Å).", "The f electrons can settle in several states here, and a plain start needn't reach the lowest. So after a first relaxation and search of the magnetic orders, the DFT code searched for it, on coarse settings and with no symmetry imposed. The r²SCAN structure and order were then found again, starting from that search's orbitals, which may have less symmetry than the structure that is given. A lower state may still exist, as in a larger cell. The starts and orders that this record tells of are the second search's. Each search of the orbitals was also tried with a negligible U, of 10⁻⁶ eV, which can change where it ends. The crystal isn't compared with competing phases, since their orbitals weren't searched in that way. The ground state wasn't run with spin–orbit coupling, since such a run can't be started from chosen orbitals here."]}}